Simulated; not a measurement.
{"formula": "Y2Cu2O2SeS", "space_group": "P4mm", "property": "electric field gradients and quadrupole couplings", "method": {"name": "r²SCAN", "program": "dft", "known_error": "In our tests on 74 crystals, 83 quadrupole couplings of various elements lay typically 10% from the measured ones, and within 25% four times in five, though small ones can be far off."}, "notes": ["The gradients are for atoms at rest. Vzz is the tensor's principal value of largest size. A coupling is the size of eQVzz/h, for the isotope's tabulated quadrupole moment Q (Stone, IAEA, INDC(NDS)-0833, 2021). A site's number counts its element's sites in the structure's order.", "The remaining notes are on the crystal's structure and ground state.", "r²SCAN puts Cu's and Ag's filled d levels too high, so such a compound's gap is typically 0.6 to 1.1 eV too narrow, and can close."], "values": {"sites": {"Y1": {"Vzz_1e21_V_per_m2": 6.94, "asymmetry": 0.0}, "Y2": {"Vzz_1e21_V_per_m2": 7.14, "asymmetry": 0.0}, "Cu": {"Vzz_1e21_V_per_m2": 1.39, "asymmetry": 0.46, "Vzz_axis": "at right angles to c", "isotope": "63Cu", "quadrupole_coupling_size_MHz": 7.38, "highest_NQR_line_MHz": 3.82}, "O": {"Vzz_1e21_V_per_m2": 1.1, "asymmetry": 0.24, "isotope": "17O", "quadrupole_coupling_size_MHz": 0.681, "highest_NQR_line_MHz": 0.202}, "Se": {"Vzz_1e21_V_per_m2": 4.88, "asymmetry": 0.0}, "S": {"Vzz_1e21_V_per_m2": -1.94, "asymmetry": 0.0, "isotope": "33S", "quadrupole_coupling_size_MHz": 3.25, "highest_NQR_line_MHz": 1.62}}}, "structure": {"cell": {"a": 3.842, "c": 8.544}, "sites": [["Y", "1a", 0, 0, 0], ["Y", "1b", 0.5, 0.5, 0.2635], ["Cu", "2c", 0.5, 0, 0.6544], ["O", "2c", 0.5, 0, 0.1316], ["Se", "1a", 0, 0, 0.46], ["S", "1b", 0.5, 0.5, 0.8146]], "relaxed_in": "r²SCAN", "starting_structure": "a calculated one from the Open Quantum Materials Database"}, "ground_state": {"method": "r²SCAN", "program": "dft", "energy_above_hull_meV_per_atom": 42, "magnetic_order": "none"}, "notes_on_the_results": {"notes": ["By Löwdin's projections, Cu's d orbitals hold 9.83 electrons, and dxy + dx²−y² − (dxz + dyz)/2 − dz² is −0.01, with z along the axis of Vzz. These counts move charge from anions to cations, so they compare only between sites with like neighbours, and to about 0.03 electron. A positive imbalance makes Vzz more positive, but uneven p orbitals, which aren't counted, often outweigh it."]}, "run_times": {"this_property": ["r²SCAN single point with electric field gradients (8 atoms, 294 k-points): 10 s on 4 vCPUs (AMD EPYC).", "r²SCAN single point (8 atoms, 294 k-points): 9 s on 4 vCPUs (AMD EPYC).", "Together these used 76 vCPU-seconds."]}}